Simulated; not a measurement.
{"formula": "Cu4FeSe4", "space_group": "I-42m", "property": "electric field gradients and quadrupole couplings", "method": {"name": "r²SCAN", "program": "dft", "known_error": "In our tests on 74 crystals, none a known magnet or with a U, 83 quadrupole couplings lay typically 10% from the measured ones, but small ones can be far off, and in four salts with nearly degenerate d orbitals Fe's Mössbauer splittings were mostly 1.6 to 3 times too large."}, "notes": ["The gradients are for atoms at rest. Vzz is the tensor's principal value of largest size. A coupling is the size of eQVzz/h, for the isotope's tabulated quadrupole moment Q (Stone, IAEA, INDC(NDS)-0833, 2021). A site's number counts its element's sites in the structure's order.", "The gradients are those of the magnetic state, whose order, uneven filling of the orbitals or slight distortion can give a site a gradient or an asymmetry that the structure's symmetry forbids. Where it makes a site's atoms differ, the largest is given. An NQR line leaves out the hyperfine field of that order, which would split it.", "The remaining notes are on the crystal's structure and ground state.", "r²SCAN can give a metal moments that are too large, or that the real one lacks, and can choose the wrong order."], "caution": "Some of these results are doubtful; see the notes after them.", "values": {"sites": {"Cu1": {"Vzz_1e21_V_per_m2": -0.44, "asymmetry": 0.11, "Vzz_axis": "at right angles to c", "isotope": "63Cu", "quadrupole_coupling_size_MHz": 2.32, "highest_NQR_line_MHz": 1.16}, "Cu2": {"Vzz_1e21_V_per_m2": -0.62, "asymmetry": 0.15, "Vzz_axis": "at right angles to c", "isotope": "63Cu", "quadrupole_coupling_size_MHz": 3.29, "highest_NQR_line_MHz": 1.65}, "Fe": {"Vzz_1e21_V_per_m2": 0.12, "asymmetry": 0.0}, "Se": {"Vzz_1e21_V_per_m2": 5.95, "asymmetry": 0.0}}}, "structure": {"cell": {"a": 5.56, "c": 11.159}, "sites": [["Cu", "4c", 0, 0.5, 0], ["Cu", "4e", 0, 0, 0.2436], ["Fe", "2a", 0, 0, 0], ["Se", "8i", 0.2473, 0.2473, 0.3748]], "relaxed_in": "r²SCAN", "starting_structure": "a calculated one from the Alexandria database"}, "ground_state": {"method": "r²SCAN", "program": "dft", "energy_above_hull_meV_per_atom": 12, "magnetic_order": "ferromagnetic"}, "notes_on_the_results": {"notes": ["By Löwdin's projections, Cu1's d orbitals hold 9.73 electrons, and dxy + dx²−y² − (dxz + dyz)/2 − dz² is 0.00, with z along the axis of Vzz; Cu2's d orbitals hold 9.75 electrons, and dxy + dx²−y² − (dxz + dyz)/2 − dz² is +0.04, with z along the axis of Vzz. These counts move charge from anions to cations, so they compare only between sites with like neighbours, and to about 0.03 electron. A positive imbalance makes Vzz more positive, but uneven p orbitals, which aren't counted, often outweigh it.", "At Fe and Se, a coarser mesh of k-points may change the gradient by up to a quarter, or by 0.04 × 10²¹ V/m² where it is small.", "The remaining notes are on the crystal's structure and ground state.", "The Fe ions lie on a symmetry axis and, by a rough count from the net moment, may have their d level partly filled. Uniform strains that split it led to no clearly lower state, but no run started from a Jahn–Teller distortion that alternates from ion to ion. So r²SCAN could have missed a gap that needs such a distortion, or an order of the orbitals or charges."]}, "run_times": {"this_property": ["r²SCAN single point with electric field gradients, 2 runs (9 atoms, spin-polarised): 85 s (1,024 k-points) and 2.1 min (2,304 k-points) on 16 vCPUs (AMD EPYC).", "r²SCAN single point (9 atoms, 1,024 k-points, spin-polarised): 97 s on 16 vCPUs (AMD EPYC).", "Together these used 83 vCPU-minutes."]}}